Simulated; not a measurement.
{"material": "RuO₂ on 3C-SiC(001)", "family": "contacts to silicon carbide", "design": {"semiconductor": "3C-SiC", "face": "(001)", "contact": "RuO2"}, "name": "RuO₂ on 3C-SiC(001)", "semiconductor": "3C-SiC", "semiconductor_face": "(001)", "contact": "RuO2", "contact_structure": "rutile type", "contact_space_group": "P4_2/mnm", "spin": "none, so any magnetic order is left out", "terminating_element": null, "segregated_element": null, "method": "Periodic cells of alternating semiconductor and contact, each with two interfaces and its own orientation of the contact, which takes the strain. The learned potential PET-MAD chose each cell's endings and arrangement. Our DFT code then relaxed all but the semiconductor's middle in r²SCAN (PAW, 480 eV). A barrier joins r²SCAN's Fermi level to the bulk's HSE06 band edges through the electrostatic potential in that middle, with spin–orbit coupling in the valence edge. It and the interface energy are means of the cell's two interfaces. The interface energy is against the bulk semiconductor and the strained contact, whose strain energy is the learned potential's, at the chemical potentials given, which are in the middle of any range that is left free, and against the pure element for any added atoms. That with no reservoir has each cell at the potentials that favour it least, of those that the two crystals allow. A relaxation has settled once its forces are under 0.12 eV/Å and the next step promises under 0.03 eV, or once they are under 0.35 eV/Å and two steps have gained under 0.03 eV.", "check_against_measurements": {"summary": "This method failed its comparison with measurements on such contacts. Against 8 published barriers of cleanly laid or reacted contacts on bare 6H-SiC, it was 0.39 eV off (root mean square), and 0.18 eV too high on average. Seven more, on oxygen-covered 3C-SiC, were 0.71 eV too low. Over all 15, the difference between two contacts was 0.51 eV off, which is worse than the 0.41 eV of predicting none, and had the right sign in only 12 of 23 pairs that differ by 0.2 eV or more. Most compounds, and interface energies, are unchecked. The calculated gaps are 0.11 to 0.14 eV under the measured ones in Hara's thesis (Kyoto University). So these values are this method's, and aren't known to be a real contact's.", "properties": {}}, "notes": ["every interface is clean and at 0 K; the search lets the outer 3 to 4 Å of each crystal mix, which for a reactive metal can take up most or all of the contact, as that may be only 11 Å thick", "the search is short and can miss the lowest arrangement, and the barriers have no image lowering or band bending", "the k-mesh is shifted to leave out the zone's centre, so states at a band's very edge aren't sampled; a negative barrier means that the Fermi level lies in the band, and its size is rough", "VASP supplied the band edges' small steps from the k-mesh to the true extrema, and the spin–orbit shift"], "caution": "Some of these results are doubtful; see the notes after them.", "electron_barrier_eV": 0.16, "hole_barrier_eV": 2.07, "hse06_band_gap_eV": 2.22, "interface_energy_J_per_m2": -3.27, "interface_energy_with_no_reservoir_J_per_m2": -1.55, "values_are": "means over the cells", "cells_without_a_result": 0, "barrier_standard_error_eV": 0.36, "barrier_standard_error_is": "from the difference between a cell's two interfaces", "chemical_potentials_against_the_elements_eV": {"Si": -0.36, "C": -0.36, "Ru": -1.77, "O": -0.89}, "cells": [{"contact_face": "(100)", "contact_strains_percent": [3.1, -0.9], "area_angstrom2": 56.9, "formula": "C53O58Ru24Si60", "electron_barrier_eV": 0.15, "hole_barrier_eV": 2.07, "interface_energy_J_per_m2": -3.33, "rough_electron_barriers_at_the_semiconductors_upper_and_lower_faces_from_the_field_in_its_middle_eV": [-0.82, 1.13], "k_mesh": [4, 4, 1], "largest_force_eV_per_angstrom": 0.162, "relaxation_settled": true, "thickest_mixed_layer_angstrom": 1.8, "contact_atoms": 82, "contact_atoms_over_3.6_angstrom_from_the_semiconductors": 52, "structure_from_the_learned_potential": {"lattice_angstrom": [[6.157, 0.0, 0.0], [0.0, 9.236, 0.0], [1.112, -0.987, 35.995]], "species": ["O", "O", "O", "O", "O", "O", "O", "O", "Ru", "Ru", "Ru", "Ru", "O", "O", "O", "O", "O", "O", "O", "O", "O", "Si", "Si", "Si", "Si", "Si", "Si", "C", "C", "C", "C", "C", "C", "Si", "Si", "Si", "Si", "Si", "Si", "C", "C", "C", "C", "C", "C", "Si", "Si", "Si", "Si", "Si", "Si", "C", "C", "C", "C", "C", "C", "Si", "Si", "Si", "Si", "Si", "Si", "C", "C", "C", "C", "C", "C", "Si", "Si", "Si", "Si", "Si", "Si", "C", "C", "C", "C", "C", "C", "Si", "Si", "Si", "Si", "Si", "Si", "C", "C", "C", "C", "C", "C", "Si", "Si", "Si", "Si", "Si", "Si", "C", "C", "C", "C", "C", "C", "Si", "Si", "Si", "Si", "Si", "Si", "C", "C", "C", "C", "C", "C", "Si", "Si", "Si", "Si", "Si", "Si", "C", "C", "O", "C", "C", "C", "Si", "Si", "Si", "Si", "Si", "Si", "O", "O", "O", "O", "O", "O", "O", "O", "Ru", "Ru", "Ru", "Ru", "O", "O", "O", "O", "O", "O", "O", "O", "Ru", "Ru", "Ru", "Ru", "O", "O", "O", "O", "O", "O", "O", "O", "Ru", "Ru", "Ru", "Ru", "O", "O", "O", "O", "O", "O", "O", "O", "Ru", "Ru", "Ru", "Ru", "O", "O", "O", "O", "O", "O", "O", "O", "Ru", "Ru", "Ru", "Ru"], "cartesian_positions_angstrom": [[3.065, 6.523, -14.306], [0.015, 6.523, -14.306], [3.116, 1.893, -14.105], [6.115, 1.894, -14.104], [1.54, 8.804, -13.783], [4.615, 4.276, -13.713], [4.617, 8.754, -13.741], [1.536, 4.252, -13.636], [6.114, 5.266, -12.917], [3.118, 5.267, -12.918], [3.128, 0.439, -12.84], [6.1, 0.44, -12.841], [1.537, 1.271, -12.138], [4.618, 6.349, -11.99], [1.538, 5.874, -11.836], [3.005, 8.012, -11.226], [0.071, 8.015, -11.225], [3.186, 4.355, -11.054], [6.046, 4.354, -11.053], [3.314, 1.597, -10.991], [5.919, 1.594, -10.991], [4.617, 7.525, -10.657], [1.538, 1.571, -10.466], [1.538, 4.727, -10.442], [1.538, 7.773, -10.4], [4.617, 4.527, -10.202], [4.616, 1.497, -10.051], [1.54, 3.12, -9.335], [1.538, 0.053, -9.298], [4.618, 6.151, -9.296], [1.539, 6.222, -9.292], [4.618, 9.112, -9.237], [4.617, 3.067, -9.09], [0.004, 9.212, -8.189], [3.073, 9.211, -8.19], [0.003, 6.184, -8.182], [3.075, 6.185, -8.182], [0.047, 3.084, -8.142], [3.031, 3.084, -8.14], [0.016, 4.641, -7.082], [3.062, 4.642, -7.082], [0.014, 1.528, -7.078], [3.064, 1.527, -7.078], [0.011, 7.694, -7.072], [3.067, 7.695, -7.072], [4.618, 1.54, -6.003], [4.618, 4.626, -6.0], [4.618, 7.702, -5.993], [1.539, 1.526, -5.984], [1.539, 7.692, -5.98], [1.54, 4.633, -5.98], [1.539, 3.079, -4.901], [1.539, 6.16, -4.886], [1.539, -0.006, -4.89], [4.618, 3.082, -4.908], [4.618, 6.161, -4.902], [4.618, 0.005, -4.901], [3.079, 0.0, -3.81], [3.079, 3.079, -3.81], [3.079, 6.157, -3.81], [6.157, 0.0, -3.81], [6.157, 3.079, -3.81], [6.157, 6.157, -3.81], [3.079, 1.539, -2.721], [3.079, 4.618, -2.721], [3.079, 7.696, -2.721], [6.157, 1.539, -2.721], [6.157, 4.618, -2.721], [6.157, 7.696, -2.721], [4.618, 7.696, -1.633], [4.618, 1.539, -1.633], [4.618, 4.618, -1.633], [1.539, 7.696, -1.633], [1.539, 1.539, -1.633], [1.539, 4.618, -1.633], [4.618, 0.0, -0.544], [4.618, 3.079, -0.544], [4.618, 6.157, -0.544], [1.539, 0.0, -0.544], [1.539, 3.079, -0.544], [1.539, 6.157, -0.544], [0.0, 6.157, 0.544], [0.0, 0.0, 0.544], [0.0, 3.079, 0.544], [3.079, 6.157, 0.544], [3.079, 0.0, 0.544], [3.079, 3.079, 0.544], [0.0, 7.696, 1.633], [0.0, 1.539, 1.633], [0.0, 4.618, 1.633], [3.079, 7.696, 1.633], [3.079, 1.539, 1.633], [3.079, 4.618, 1.633], [1.539, 4.618, 2.721], [1.539, 7.696, 2.721], [1.539, 1.539, 2.721], [4.618, 4.618, 2.721], [4.618, 7.696, 2.721], [4.618, 1.539, 2.721], [1.539, 6.157, 3.81], [1.539, 0.0, 3.81], [1.539, 3.079, 3.81], [4.618, 6.157, 3.81], [4.618, 0.0, 3.81], [4.618, 3.079, 3.81], [3.077, 3.071, 4.872], [3.076, 6.154, 4.87], [3.077, 0.006, 4.876], [6.165, 3.063, 4.887], [6.16, 6.15, 4.882], [6.157, 0.016, 4.891], [3.068, 7.697, 5.947], [6.137, 7.706, 5.952], [3.08, 4.596, 5.982], [3.076, 1.557, 6.005], [0.033, 4.566, 6.015], [0.01, 1.574, 6.071], [4.63, 4.647, 6.977], [1.522, 7.688, 6.99], [4.597, 7.724, 7.003], [4.588, 1.514, 7.062], [1.574, 4.566, 7.112], [1.589, 1.537, 7.161], [4.632, 6.156, 8.059], [1.523, 6.159, 8.088], [4.513, 3.153, 8.027], [1.535, 9.166, 8.115], [4.55, 0.016, 8.196], [1.736, 3.049, 8.356], [3.083, 6.196, 9.035], [6.15, 6.156, 9.146], [6.155, 9.181, 9.14], [2.99, 9.051, 9.289], [3.355, 3.323, 9.418], [0.569, 3.06, 9.825], [6.062, 4.636, 9.853], [6.108, 1.432, 9.893], [0.004, 7.674, 9.911], [3.117, 4.87, 9.966], [3.16, 7.526, 9.97], [2.567, 0.698, 10.505], [4.065, 2.728, 10.718], [1.188, 3.044, 11.305], [2.68, 1.86, 12.111], [5.725, 1.926, 12.13], [2.61, 6.419, 12.18], [5.748, 6.285, 12.348], [4.212, 0.901, 12.849], [4.146, 5.434, 12.906], [1.171, 5.476, 12.998], [1.104, 0.995, 12.919], [5.734, 7.873, 13.317], [2.631, 7.906, 13.312], [2.684, 3.172, 13.485], [5.71, 3.202, 13.507], [4.174, 4.089, 14.357], [4.189, 8.738, 14.247], [1.132, 4.068, 14.36], [1.103, 8.761, 14.257], [5.717, 0.377, 15.157], [5.736, 4.985, 15.206], [2.655, 0.379, 15.146], [2.649, 4.983, 15.226], [4.191, 2.674, 15.679], [4.186, 7.303, 15.601], [1.109, 2.652, 15.669], [1.112, 7.316, 15.598], [5.724, 1.782, 16.519], [5.73, 6.442, 16.51], [2.651, 1.779, 16.51], [2.647, 6.445, 16.519], [4.186, 0.922, 17.394], [4.192, 5.552, 17.39], [1.112, 0.918, 17.386], [1.108, 5.551, 17.393], [5.73, 3.196, 17.86], [5.728, 7.886, 17.83], [2.648, 3.201, 17.844], [2.65, 7.883, 17.836], [4.184, 4.082, 18.71], [4.187, 8.757, 18.727], [1.114, 4.082, 18.713], [1.112, 8.757, 18.725], [5.729, 0.382, 19.624], [5.729, 4.967, 19.554], [2.65, 0.374, 19.645], [2.651, 4.98, 19.546], [4.173, 2.673, 20.093], [4.196, 7.306, 20.004], [1.123, 2.673, 20.095], [1.106, 7.308, 20.005], [5.726, 1.796, 20.977], [5.73, 6.409, 20.849], [2.648, 1.793, 21.02], [2.652, 6.425, 20.846]]}, "structure_relaxed_in_r2scan": {"lattice_angstrom": [[6.157, 0.0, 0.0], [0.0, 9.236, 0.0], [1.202, -1.108, 35.76]], "species": ["O", "O", "O", "O", "O", "O", "O", "O", "Ru", "Ru", "Ru", "Ru", "O", "O", "O", "O", "O", "O", "O", "O", "O", "Si", "Si", "Si", "Si", "Si", "Si", "C", "C", "C", "C", "C", "C", "Si", "Si", "Si", "Si", "Si", "Si", "C", "C", "C", "C", "C", "C", "Si", "Si", "Si", "Si", "Si", "Si", "C", "C", "C", "C", "C", "C", "Si", "Si", "Si", "Si", "Si", "Si", "C", "C", "C", "C", "C", "C", "Si", "Si", "Si", "Si", "Si", "Si", "C", "C", "C", "C", "C", "C", "Si", "Si", "Si", "Si", "Si", "Si", "C", "C", "C", "C", "C", "C", "Si", "Si", "Si", "Si", "Si", "Si", "C", "C", "C", "C", "C", "C", "Si", "Si", "Si", "Si", "Si", "Si", "C", "C", "C", "C", "C", "C", "Si", "Si", "Si", "Si", "Si", "Si", "C", "C", "O", "C", "C", "C", "Si", "Si", "Si", "Si", "Si", "Si", "O", "O", "O", "O", "O", "O", "O", "O", "Ru", "Ru", "Ru", "Ru", "O", "O", "O", "O", "O", "O", "O", "O", "Ru", "Ru", "Ru", "Ru", "O", "O", "O", "O", "O", "O", "O", "O", "Ru", "Ru", "Ru", "Ru", "O", "O", "O", "O", "O", "O", "O", "O", "Ru", "Ru", "Ru", "Ru", "O", "O", "O", "O", "O", "O", "O", "O", "Ru", "Ru", "Ru", "Ru"], "cartesian_positions_angstrom": [[3.061, 6.609, -14.27], [0.017, 6.609, -14.269], [3.117, 1.988, -14.056], [6.118, 1.988, -14.055], [1.541, 8.825, -13.753], [4.618, 4.382, -13.685], [4.618, 8.814, -13.745], [1.539, 4.33, -13.631], [6.147, 5.333, -12.915], [3.089, 5.333, -12.915], [3.19, 0.512, -12.789], [6.046, 0.511, -12.789], [1.54, 1.29, -12.14], [4.617, 6.33, -11.983], [1.54, 6.019, -11.743], [3.041, 8.029, -11.222], [0.032, 8.031, -11.22], [3.159, 4.375, -11.063], [6.079, 4.376, -11.062], [3.325, 1.608, -11.027], [5.914, 1.607, -11.026], [4.615, 7.538, -10.638], [1.541, 1.551, -10.452], [1.541, 4.742, -10.408], [1.537, 7.682, -10.475], [4.618, 4.546, -10.227], [4.619, 1.496, -10.057], [1.537, 3.103, -9.333], [1.539, 0.011, -9.329], [4.618, 6.152, -9.289], [1.538, 6.208, -9.248], [4.621, 9.122, -9.234], [4.619, 3.071, -9.118], [0.016, 9.206, -8.199], [3.066, 9.206, -8.202], [0.002, 6.178, -8.174], [3.077, 6.177, -8.176], [0.042, 3.081, -8.142], [3.036, 3.08, -8.146], [0.015, 4.633, -7.07], [3.064, 4.631, -7.072], [0.015, 1.524, -7.076], [3.065, 1.525, -7.079], [0.008, 7.693, -7.067], [3.072, 7.693, -7.07], [4.617, 1.532, -6.004], [4.618, 4.622, -5.995], [4.617, 7.705, -5.998], [1.541, 1.522, -5.986], [1.541, 7.693, -5.987], [1.54, 4.63, -5.977], [1.539, 3.075, -4.894], [1.539, 6.163, -4.882], [1.539, -0.008, -4.884], [4.618, 3.077, -4.901], [4.618, 6.163, -4.896], [4.618, -0.001, -4.892], [3.079, 0.0, -3.81], [3.079, 3.079, -3.81], [3.079, 6.157, -3.81], [6.157, 0.0, -3.81], [6.157, 3.079, -3.81], [6.157, 6.157, -3.81], [3.079, 1.539, -2.721], [3.079, 4.618, -2.721], [3.079, 7.696, -2.721], [6.157, 1.539, -2.721], [6.157, 4.618, -2.721], [6.157, 7.696, -2.721], [4.618, 7.696, -1.633], [4.618, 1.539, -1.633], [4.618, 4.618, -1.633], [1.539, 7.696, -1.633], [1.539, 1.539, -1.633], [1.539, 4.618, -1.633], [4.618, 0.0, -0.544], [4.618, 3.079, -0.544], [4.618, 6.157, -0.544], [1.539, 0.0, -0.544], [1.539, 3.079, -0.544], [1.539, 6.157, -0.544], [0.0, 6.157, 0.544], [0.0, 0.0, 0.544], [0.0, 3.079, 0.544], [3.079, 6.157, 0.544], [3.079, 0.0, 0.544], [3.079, 3.079, 0.544], [0.0, 7.696, 1.633], [0.0, 1.539, 1.633], [0.0, 4.618, 1.633], [3.079, 7.696, 1.633], [3.079, 1.539, 1.633], [3.079, 4.618, 1.633], [1.539, 4.618, 2.721], [1.539, 7.696, 2.721], [1.539, 1.539, 2.721], [4.618, 4.618, 2.721], [4.618, 7.696, 2.721], [4.618, 1.539, 2.721], [1.539, 6.157, 3.81], [1.539, 0.0, 3.81], [1.539, 3.079, 3.81], [4.618, 6.157, 3.81], [4.618, 0.0, 3.81], [4.618, 3.079, 3.81], [3.078, 3.087, 4.887], [3.075, 6.154, 4.888], [3.075, -0.003, 4.888], [6.163, 3.074, 4.901], [6.159, 6.153, 4.895], [6.158, 0.012, 4.902], [3.06, 7.685, 5.962], [6.133, 7.701, 5.957], [3.085, 4.616, 6.001], [3.089, 1.555, 5.974], [0.032, 4.581, 6.024], [0.015, 1.576, 6.057], [4.643, 4.668, 7.028], [1.501, 7.663, 7.028], [4.598, 7.709, 7.034], [4.588, 1.537, 7.055], [1.568, 4.59, 7.16], [1.611, 1.546, 7.139], [4.646, 6.173, 8.121], [1.469, 6.165, 8.166], [4.516, 3.132, 7.98], [1.532, 9.182, 8.074], [4.542, 0.031, 8.152], [1.799, 3.039, 8.323], [3.066, 6.196, 9.041], [6.108, 6.157, 9.431], [6.151, 9.242, 9.101], [2.986, 9.061, 9.246], [3.38, 3.304, 9.43], [0.629, 3.029, 9.763], [5.967, 4.437, 9.67], [6.099, 1.483, 9.822], [-0.012, 7.866, 9.965], [3.106, 4.852, 9.957], [3.125, 7.548, 9.966], [2.578, 0.747, 10.429], [4.102, 2.696, 10.706], [1.28, 3.021, 11.224], [2.731, 1.835, 12.058], [5.797, 1.872, 12.063], [2.751, 6.352, 11.924], [5.84, 6.315, 11.926], [4.272, 0.877, 12.759], [4.311, 5.36, 12.695], [1.242, 5.413, 12.771], [1.184, 0.937, 12.825], [5.83, 7.863, 13.013], [2.726, 7.793, 13.166], [2.763, 3.184, 13.36], [5.802, 3.191, 13.375], [4.278, 4.083, 14.203], [4.268, 8.65, 14.06], [1.213, 4.089, 14.193], [1.196, 8.656, 14.068], [5.806, 0.297, 14.965], [5.822, 4.981, 15.046], [2.741, 0.297, 14.978], [2.745, 4.986, 15.048], [4.283, 2.635, 15.459], [4.283, 7.253, 15.422], [1.201, 2.633, 15.446], [1.198, 7.258, 15.425], [5.819, 1.737, 16.296], [5.82, 6.412, 16.364], [2.741, 1.733, 16.29], [2.741, 6.412, 16.366], [4.28, 0.879, 17.191], [4.283, 5.506, 17.232], [1.202, 0.876, 17.186], [1.199, 5.509, 17.234], [5.821, 3.143, 17.638], [5.818, 7.861, 17.642], [2.74, 3.143, 17.626], [2.741, 7.86, 17.643], [4.276, 4.019, 18.516], [4.28, 8.745, 18.53], [1.206, 4.019, 18.516], [1.202, 8.745, 18.53], [5.82, 0.363, 19.444], [5.82, 4.912, 19.379], [2.74, 0.353, 19.449], [2.742, 4.921, 19.368], [4.268, 2.627, 19.904], [4.282, 7.267, 19.775], [1.214, 2.626, 19.904], [1.2, 7.267, 19.775], [5.819, 1.759, 20.81], [5.82, 6.361, 20.623], [2.741, 1.738, 20.832], [2.741, 6.382, 20.63]]}}, {"contact_face": "(110)", "contact_strains_percent": [-0.9, -2.8], "area_angstrom2": 37.9, "formula": "C39O39Ru16Si44", "electron_barrier_eV": -0.24, "hole_barrier_eV": 2.46, "interface_energy_J_per_m2": -3.33, "rough_electron_barriers_at_the_semiconductors_upper_and_lower_faces_from_the_field_in_its_middle_eV": [0.03, -0.5], "k_mesh": [4, 4, 1], "largest_force_eV_per_angstrom": 0.09, "relaxation_settled": true, "thickest_mixed_layer_angstrom": 2.1, "contact_atoms": 55, "contact_atoms_over_3.6_angstrom_from_the_semiconductors": 28, "structure_from_the_learned_potential": {"lattice_angstrom": [[6.157, 0.0, 0.0], [0.0, 6.157, 0.0], [1.71, -1.467, 37.091]], "species": ["O", "O", "Ru", "O", "Ru", "Ru", "Ru", "O", "O", "O", "O", "O", "Si", "O", "O", "Si", "Si", "Si", "C", "C", "C", "O", "Si", "Si", "Si", "Si", "C", "C", "C", "C", "Si", "Si", "Si", "Si", "C", "C", "C", "C", "Si", "Si", "Si", "Si", "C", "C", "C", "C", "Si", "Si", "Si", "Si", "C", "C", "C", "C", "Si", "Si", "Si", "Si", "C", "C", "C", "C", "Si", "Si", "Si", "Si", "C", "C", "C", "C", "Si", "Si", "Si", "Si", "C", "C", "C", "C", "Si", "Si", "Si", "Si", "C", "C", "C", "C", "Si", "Si", "Si", "Si", "C", "C", "C", "C", "Si", "O", "Si", "Si", "Si", "O", "O", "O", "O", "O", "O", "Ru", "Ru", "O", "Ru", "Ru", "O", "O", "O", "O", "O", "O", "O", "O", "Ru", "Ru", "Ru", "Ru", "O", "O", "O", "O", "O", "O", "O", "O", "Ru", "Ru", "Ru", "Ru", "O", "O", "O", "O"], "cartesian_positions_angstrom": [[0.06, 4.082, -14.197], [3.005, 4.081, -14.198], [4.611, 3.133, -13.629], [1.534, 2.316, -13.139], [3.188, 1.115, -13.107], [6.04, 1.117, -13.106], [1.534, 4.268, -12.988], [1.534, 0.025, -12.931], [4.617, 5.921, -12.49], [4.614, 3.286, -11.479], [2.845, 4.77, -11.155], [0.228, 4.768, -11.156], [4.614, 4.968, -11.105], [2.983, 1.581, -11.01], [0.092, 1.582, -11.009], [4.616, 1.856, -10.488], [1.536, 4.713, -10.21], [1.538, 1.556, -10.215], [4.616, 0.074, -9.464], [1.537, 3.117, -9.204], [1.537, 0.048, -9.168], [4.615, 2.944, -9.012], [6.089, 0.018, -8.238], [3.144, 0.017, -8.239], [0.014, 3.078, -8.072], [3.062, 3.076, -8.072], [3.117, 4.64, -7.11], [6.117, 4.642, -7.111], [3.1, 1.526, -7.082], [6.134, 1.528, -7.082], [1.538, 4.63, -6.008], [1.538, 1.526, -5.992], [4.617, 4.63, -5.966], [4.617, 1.539, -5.961], [1.539, -0.004, -4.919], [1.539, 3.081, -4.933], [4.618, 0.003, -4.898], [4.617, 3.084, -4.904], [3.079, 3.079, -3.81], [3.079, 0.0, -3.81], [6.157, 3.079, -3.81], [6.157, 0.0, -3.81], [3.079, 4.618, -2.721], [3.079, 1.539, -2.721], [6.157, 4.618, -2.721], [6.157, 1.539, -2.721], [4.618, 1.539, -1.633], [4.618, 4.618, -1.633], [1.539, 1.539, -1.633], [1.539, 4.618, -1.633], [4.618, 3.079, -0.544], [4.618, 0.0, -0.544], [1.539, 3.079, -0.544], [1.539, 0.0, -0.544], [0.0, 0.0, 0.544], [0.0, 3.079, 0.544], [3.079, 0.0, 0.544], [3.079, 3.079, 0.544], [0.0, 1.539, 1.633], [0.0, 4.618, 1.633], [3.079, 1.539, 1.633], [3.079, 4.618, 1.633], [1.539, 4.618, 2.721], [1.539, 1.539, 2.721], [4.618, 4.618, 2.721], [4.618, 1.539, 2.721], [1.539, 0.0, 3.81], [1.539, 3.079, 3.81], [4.618, 0.0, 3.81], [4.618, 3.079, 3.81], [3.078, 3.07, 4.898], [3.08, -0.002, 4.901], [6.158, 3.076, 4.892], [6.157, 0.007, 4.889], [6.155, 4.625, 5.964], [3.077, 4.607, 5.988], [0.004, 1.54, 6.0], [3.082, 1.535, 6.014], [1.522, 4.624, 7.048], [4.631, 4.606, 7.048], [4.63, 1.531, 7.094], [1.537, 1.538, 7.094], [1.521, 3.118, 8.162], [4.608, 6.109, 8.162], [1.526, 6.128, 8.182], [4.663, 3.099, 8.187], [3.082, 3.21, 9.188], [6.133, 6.022, 9.243], [3.073, 0.015, 9.253], [0.041, 3.04, 9.315], [3.036, 1.68, 10.098], [6.003, 1.353, 10.345], [0.08, 4.549, 10.492], [3.144, 4.684, 10.497], [4.442, 1.623, 11.252], [0.654, 0.899, 11.487], [4.73, 4.488, 11.615], [2.1, 1.563, 11.646], [1.63, 4.516, 11.638], [4.748, 2.926, 12.205], [3.42, 0.857, 12.296], [1.764, 2.991, 12.35], [4.854, 5.303, 13.004], [1.666, 5.378, 13.022], [0.16, 1.257, 14.438], [0.164, 5.506, 14.486], [3.25, 5.517, 14.534], [0.156, 3.63, 14.572], [1.702, 2.475, 14.606], [4.775, 2.455, 14.613], [3.234, 1.263, 14.624], [3.25, 3.638, 14.601], [1.698, 5.522, 15.725], [4.791, 5.521, 15.729], [1.695, 2.397, 16.503], [4.788, 2.401, 16.501], [3.244, 0.514, 17.682], [0.165, 0.516, 17.678], [1.705, 5.497, 17.686], [4.783, 5.497, 17.688], [3.24, 2.4, 17.733], [0.163, 2.404, 17.728], [3.244, 4.3, 17.726], [0.166, 4.303, 17.725], [1.692, 2.367, 18.975], [4.792, 2.369, 18.973], [1.695, 5.6, 19.637], [4.789, 5.6, 19.638], [3.244, 3.674, 20.761], [0.164, 3.647, 20.794], [1.729, 2.501, 20.904], [4.758, 2.5, 20.902], [3.242, 5.553, 20.884], [0.164, 5.527, 20.871], [3.243, 1.294, 20.977], [0.166, 1.292, 21.416], [1.668, 5.453, 22.11], [4.82, 5.456, 22.109]]}, "structure_relaxed_in_r2scan": {"lattice_angstrom": [[6.157, 0.0, 0.0], [0.0, 6.157, 0.0], [1.712, -1.434, 37.198]], "species": ["O", "O", "Ru", "O", "Ru", "Ru", "Ru", "O", "O", "O", "O", "O", "Si", "O", "O", "Si", "Si", "Si", "C", "C", "C", "O", "Si", "Si", "Si", "Si", "C", "C", "C", "C", "Si", "Si", "Si", "Si", "C", "C", "C", "C", "Si", "Si", "Si", "Si", "C", "C", "C", "C", "Si", "Si", "Si", "Si", "C", "C", "C", "C", "Si", "Si", "Si", "Si", "C", "C", "C", "C", "Si", "Si", "Si", "Si", "C", "C", "C", "C", "Si", "Si", "Si", "Si", "C", "C", "C", "C", "Si", "Si", "Si", "Si", "C", "C", "C", "C", "Si", "Si", "Si", "Si", "C", "C", "C", "C", "Si", "O", "Si", "Si", "Si", "O", "O", "O", "O", "O", "O", "Ru", "Ru", "O", "Ru", "Ru", "O", "O", "O", "O", "O", "O", "O", "O", "Ru", "Ru", "Ru", "Ru", "O", "O", "O", "O", "O", "O", "O", "O", "Ru", "Ru", "Ru", "Ru", "O", "O", "O", "O"], "cartesian_positions_angstrom": [[0.063, 4.052, -14.264], [3.012, 4.051, -14.264], [4.616, 3.167, -13.646], [1.536, 2.265, -13.23], [3.179, 1.07, -13.198], [6.051, 1.069, -13.198], [1.538, 4.207, -13.035], [1.537, -0.05, -12.96], [4.614, 5.87, -12.516], [4.618, 3.274, -11.471], [2.87, 4.769, -11.126], [0.211, 4.768, -11.124], [4.619, 4.959, -11.12], [2.984, 1.564, -11.02], [0.088, 1.568, -11.021], [4.614, 1.837, -10.543], [1.541, 4.706, -10.224], [1.536, 1.547, -10.236], [4.617, 0.082, -9.462], [1.54, 3.106, -9.204], [1.54, 0.046, -9.166], [4.618, 2.941, -9.001], [6.089, 0.018, -8.253], [3.147, 0.017, -8.252], [0.012, 3.069, -8.095], [3.067, 3.069, -8.095], [3.117, 4.631, -7.108], [6.12, 4.632, -7.11], [3.101, 1.527, -7.076], [6.134, 1.527, -7.077], [1.54, 4.625, -6.022], [1.539, 1.524, -6.003], [4.619, 4.625, -5.98], [4.618, 1.54, -5.971], [1.539, -0.007, -4.914], [1.539, 3.078, -4.922], [4.618, -0.0, -4.894], [4.618, 3.084, -4.895], [3.079, 3.079, -3.81], [3.079, 0.0, -3.81], [6.157, 3.079, -3.81], [6.157, 0.0, -3.81], [3.079, 4.618, -2.721], [3.079, 1.539, -2.721], [6.157, 4.618, -2.721], [6.157, 1.539, -2.721], [4.618, 1.539, -1.633], [4.618, 4.618, -1.633], [1.539, 1.539, -1.633], [1.539, 4.618, -1.633], [4.618, 3.079, -0.544], [4.618, 0.0, -0.544], [1.539, 3.079, -0.544], [1.539, 0.0, -0.544], [0.0, 0.0, 0.544], [0.0, 3.079, 0.544], [3.079, 0.0, 0.544], [3.079, 3.079, 0.544], [0.0, 1.539, 1.633], [0.0, 4.618, 1.633], [3.079, 1.539, 1.633], [3.079, 4.618, 1.633], [1.539, 4.618, 2.721], [1.539, 1.539, 2.721], [4.618, 4.618, 2.721], [4.618, 1.539, 2.721], [1.539, 0.0, 3.81], [1.539, 3.079, 3.81], [4.618, 0.0, 3.81], [4.618, 3.079, 3.81], [3.077, 3.07, 4.906], [3.08, -0.003, 4.91], [6.158, 3.075, 4.902], [6.157, 0.005, 4.899], [6.156, 4.624, 5.964], [3.075, 4.604, 5.988], [0.003, 1.537, 6.003], [3.084, 1.534, 6.01], [1.52, 4.621, 7.065], [4.63, 4.604, 7.059], [4.627, 1.528, 7.11], [1.541, 1.534, 7.109], [1.523, 3.11, 8.161], [4.606, 6.106, 8.162], [1.522, 6.127, 8.189], [4.66, 3.097, 8.18], [3.084, 3.212, 9.208], [6.127, 6.007, 9.26], [3.074, 0.012, 9.276], [0.034, 3.036, 9.328], [3.053, 1.675, 10.105], [5.988, 1.334, 10.361], [0.082, 4.534, 10.478], [3.148, 4.685, 10.496], [4.445, 1.622, 11.307], [0.684, 0.853, 11.451], [4.741, 4.495, 11.624], [2.096, 1.577, 11.648], [1.625, 4.53, 11.647], [4.769, 2.94, 12.216], [3.397, 0.89, 12.337], [1.732, 2.996, 12.331], [4.876, 5.341, 12.979], [1.668, 5.386, 13.023], [0.166, 1.259, 14.477], [0.171, 5.514, 14.517], [3.255, 5.53, 14.564], [0.16, 3.643, 14.626], [1.699, 2.476, 14.683], [4.781, 2.461, 14.678], [3.236, 1.271, 14.678], [3.25, 3.65, 14.629], [1.701, 5.517, 15.758], [4.798, 5.52, 15.761], [1.703, 2.391, 16.563], [4.793, 2.4, 16.558], [3.249, 0.501, 17.691], [0.171, 0.511, 17.694], [1.71, 5.478, 17.699], [4.789, 5.478, 17.701], [3.249, 2.376, 17.787], [0.17, 2.392, 17.791], [3.249, 4.277, 17.759], [0.171, 4.283, 17.758], [1.698, 2.364, 19.031], [4.799, 2.365, 19.03], [1.7, 5.626, 19.658], [4.799, 5.625, 19.658], [3.249, 3.697, 20.799], [0.171, 3.685, 20.824], [1.732, 2.527, 20.94], [4.766, 2.527, 20.94], [3.249, 5.57, 20.905], [0.171, 5.554, 20.914], [3.249, 1.316, 21.009], [0.17, 1.322, 21.435], [1.692, 5.483, 22.136], [4.806, 5.484, 22.135]]}}, {"contact_face": "(001)", "contact_strains_percent": [-2.8, -2.8], "area_angstrom2": 37.9, "formula": "C40O36Ru14Si45", "electron_barrier_eV": 0.55, "hole_barrier_eV": 1.68, "interface_energy_J_per_m2": -3.16, "rough_electron_barriers_at_the_semiconductors_upper_and_lower_faces_from_the_field_in_its_middle_eV": [0.12, 0.97], "k_mesh": [4, 4, 1], "largest_force_eV_per_angstrom": 0.103, "relaxation_settled": true, "thickest_mixed_layer_angstrom": 1.8, "contact_atoms": 50, "contact_atoms_over_3.6_angstrom_from_the_semiconductors": 21, "structure_from_the_learned_potential": {"lattice_angstrom": [[6.157, 0.0, 0.0], [0.0, 6.157, 0.0], [0.151, 1.731, 36.782]], "species": ["Ru", "Ru", "O", "O", "O", "O", "O", "O", "Si", "Ru", "O", "O", "O", "O", "O", "Si", "O", "Si", "Si", "C", "C", "C", "C", "Si", "Si", "Si", "Si", "C", "C", "C", "C", "Si", "Si", "Si", "Si", "C", "C", "C", "C", "Si", "Si", "Si", "Si", "C", "C", "C", "C", "Si", "Si", "Si", "Si", "C", "C", "C", "C", "Si", "Si", "Si", "Si", "C", "C", "C", "C", "Si", "Si", "Si", "Si", "C", "C", "C", "C", "Si", "Si", "Si", "Si", "C", "C", "C", "C", "Si", "Si", "Si", "Si", "C", "C", "C", "C", "Si", "Si", "Si", "Si", "C", "C", "C", "C", "Si", "Si", "Si", "Si", "O", "O", "O", "O", "Ru", "Si", "O", "O", "O", "Ru", "Ru", "O", "O", "O", "O", "O", "Ru", "Ru", "Ru", "Ru", "O", "O", "O", "O", "O", "O", "O", "O", "Ru", "Ru", "Ru", "Ru", "O", "O", "O", "O"], "cartesian_positions_angstrom": [[6.194, 0.063, -13.993], [3.01, 2.964, -13.911], [0.028, 1.945, -14.035], [0.131, 4.332, -14.018], [3.07, 1.065, -13.943], [2.919, 4.924, -13.908], [4.312, 3.119, -12.693], [4.852, 6.138, -12.701], [3.175, 5.985, -12.569], [6.08, 3.187, -12.495], [1.504, 0.192, -12.253], [1.742, 2.748, -12.243], [3.306, 4.875, -11.251], [3.324, 1.27, -11.219], [6.014, 1.685, -11.108], [1.586, 1.406, -11.028], [6.034, 4.481, -11.04], [4.601, 4.651, -10.298], [4.624, 1.517, -10.252], [4.547, 3.069, -9.253], [4.658, 0.015, -9.202], [1.554, 0.752, -9.165], [1.548, 2.323, -9.124], [0.001, 2.994, -8.215], [3.074, 0.1, -8.181], [0.044, 0.09, -8.177], [3.039, 2.997, -8.171], [0.053, 4.612, -7.177], [3.024, 4.626, -7.167], [6.117, 1.547, -6.992], [3.117, 1.543, -6.977], [4.619, 4.62, -6.061], [1.536, 4.618, -6.015], [1.536, 1.544, -5.967], [4.62, 1.541, -5.933], [1.536, -0.009, -4.894], [1.54, 3.091, -4.891], [4.619, -0.026, -4.895], [4.618, 3.107, -4.895], [3.079, 3.079, -3.81], [3.079, 0.0, -3.81], [6.157, 3.079, -3.81], [6.157, 0.0, -3.81], [3.079, 4.618, -2.721], [3.079, 1.539, -2.721], [6.157, 4.618, -2.721], [6.157, 1.539, -2.721], [4.618, 1.539, -1.633], [4.618, 4.618, -1.633], [1.539, 1.539, -1.633], [1.539, 4.618, -1.633], [4.618, 3.079, -0.544], [4.618, 0.0, -0.544], [1.539, 3.079, -0.544], [1.539, 0.0, -0.544], [0.0, 0.0, 0.544], [0.0, 3.079, 0.544], [3.079, 0.0, 0.544], [3.079, 3.079, 0.544], [0.0, 1.539, 1.633], [0.0, 4.618, 1.633], [3.079, 1.539, 1.633], [3.079, 4.618, 1.633], [1.539, 4.618, 2.721], [1.539, 1.539, 2.721], [4.618, 4.618, 2.721], [4.618, 1.539, 2.721], [1.539, 0.0, 3.81], [1.539, 3.079, 3.81], [4.618, 0.0, 3.81], [4.618, 3.079, 3.81], [3.078, 3.078, 4.892], [3.078, -0.002, 4.892], [6.158, 3.078, 4.897], [6.158, -0.004, 4.896], [3.075, 1.537, 5.984], [3.079, 4.617, 5.99], [6.157, 1.536, 5.99], [0.003, 4.615, 6.003], [4.613, 1.534, 7.059], [4.611, 4.616, 7.074], [1.541, 1.532, 7.066], [1.551, 4.616, 7.081], [4.61, 0.007, 8.168], [4.606, 3.064, 8.164], [1.55, 3.064, 8.175], [1.55, 0.005, 8.181], [6.15, 3.075, 9.213], [6.149, 0.019, 9.23], [3.085, 3.026, 9.267], [3.092, 0.012, 9.275], [0.032, 1.554, 10.308], [3.056, 4.597, 10.307], [6.111, 4.634, 10.325], [3.123, 1.497, 10.483], [1.507, 4.579, 11.322], [4.568, 4.51, 11.345], [1.491, 1.562, 11.493], [4.768, 1.636, 11.53], [1.544, 3.147, 12.144], [1.512, 6.051, 12.169], [4.624, 3.135, 12.203], [4.39, 5.64, 12.549], [6.117, 0.81, 13.482], [3.452, 5.672, 14.012], [2.21, 4.717, 14.569], [1.256, 1.673, 14.668], [5.072, 1.715, 14.847], [3.167, 1.586, 14.903], [0.276, 4.886, 14.91], [4.498, 4.797, 14.953], [0.23, 6.001, 16.435], [0.232, 3.64, 16.447], [3.178, 0.518, 16.494], [3.184, 2.905, 16.535], [0.15, 1.761, 16.414], [3.244, 4.747, 16.544], [3.228, 1.722, 18.067], [0.162, 4.816, 18.038], [1.321, 1.739, 18.054], [4.409, 4.806, 18.071], [5.138, 1.73, 18.02], [2.058, 4.783, 18.102], [0.107, 3.652, 19.633], [3.242, 0.523, 19.654], [0.139, 6.006, 19.619], [3.277, 2.874, 19.671], [0.153, 1.748, 19.622], [3.23, 4.781, 19.68], [3.244, 1.679, 21.244], [0.133, 4.847, 21.197], [1.351, 1.761, 21.197], [4.367, 4.82, 21.292], [5.157, 1.704, 21.256], [2.032, 4.751, 21.217]]}, "structure_relaxed_in_r2scan": {"lattice_angstrom": [[6.157, 0.0, 0.0], [0.0, 6.157, 0.0], [0.152, 1.889, 36.868]], "species": ["Ru", "Ru", "O", "O", "O", "O", "O", "O", "Si", "Ru", "O", "O", "O", "O", "O", "Si", "O", "Si", "Si", "C", "C", "C", "C", "Si", "Si", "Si", "Si", "C", "C", "C", "C", "Si", "Si", "Si", "Si", "C", "C", "C", "C", "Si", "Si", "Si", "Si", "C", "C", "C", "C", "Si", "Si", "Si", "Si", "C", "C", "C", "C", "Si", "Si", "Si", "Si", "C", "C", "C", "C", "Si", "Si", "Si", "Si", "C", "C", "C", "C", "Si", "Si", "Si", "Si", "C", "C", "C", "C", "Si", "Si", "Si", "Si", "C", "C", "C", "C", "Si", "Si", "Si", "Si", "C", "C", "C", "C", "Si", "Si", "Si", "Si", "O", "O", "O", "O", "Ru", "Si", "O", "O", "O", "Ru", "Ru", "O", "O", "O", "O", "O", "Ru", "Ru", "Ru", "Ru", "O", "O", "O", "O", "O", "O", "O", "O", "Ru", "Ru", "Ru", "Ru", "O", "O", "O", "O"], "cartesian_positions_angstrom": [[6.188, -0.002, -14.078], [3.056, 2.817, -14.028], [0.055, 1.876, -14.1], [0.128, 4.28, -14.091], [3.075, 0.938, -14.029], [2.978, 4.784, -14.001], [4.353, 2.992, -12.797], [4.866, 6.078, -12.721], [3.221, 5.818, -12.662], [6.099, 3.143, -12.548], [1.541, 0.044, -12.354], [1.757, 2.643, -12.306], [3.342, 4.782, -11.302], [3.324, 1.233, -11.239], [6.066, 1.668, -11.113], [1.601, 1.264, -11.219], [6.085, 4.42, -11.049], [4.64, 4.616, -10.337], [4.637, 1.486, -10.294], [4.538, 3.042, -9.275], [4.673, -0.01, -9.242], [1.569, 0.848, -9.197], [1.517, 2.323, -8.947], [-0.064, 3.016, -8.192], [3.102, 0.108, -8.215], [0.034, 0.092, -8.204], [3.072, 3.02, -8.151], [0.048, 4.625, -7.177], [3.033, 4.644, -7.172], [6.114, 1.54, -6.998], [3.124, 1.535, -6.985], [4.62, 4.635, -6.056], [1.539, 4.621, -6.019], [1.538, 1.54, -5.97], [4.621, 1.542, -5.92], [1.536, -0.008, -4.898], [1.541, 3.089, -4.9], [4.618, -0.021, -4.89], [4.619, 3.111, -4.899], [3.079, 3.079, -3.81], [3.079, 0.0, -3.81], [6.157, 3.079, -3.81], [6.157, 0.0, -3.81], [3.079, 4.618, -2.721], [3.079, 1.539, -2.721], [6.157, 4.618, -2.721], [6.157, 1.539, -2.721], [4.618, 1.539, -1.633], [4.618, 4.618, -1.633], [1.539, 1.539, -1.633], [1.539, 4.618, -1.633], [4.618, 3.079, -0.544], [4.618, 0.0, -0.544], [1.539, 3.079, -0.544], [1.539, 0.0, -0.544], [0.0, 0.0, 0.544], [0.0, 3.079, 0.544], [3.079, 0.0, 0.544], [3.079, 3.079, 0.544], [0.0, 1.539, 1.633], [0.0, 4.618, 1.633], [3.079, 1.539, 1.633], [3.079, 4.618, 1.633], [1.539, 4.618, 2.721], [1.539, 1.539, 2.721], [4.618, 4.618, 2.721], [4.618, 1.539, 2.721], [1.539, 0.0, 3.81], [1.539, 3.079, 3.81], [4.618, 0.0, 3.81], [4.618, 3.079, 3.81], [3.077, 3.074, 4.896], [3.077, -0.005, 4.896], [6.158, 3.074, 4.9], [6.158, -0.008, 4.901], [3.075, 1.533, 5.986], [3.078, 4.612, 5.992], [6.155, 1.531, 5.991], [0.003, 4.609, 6.008], [4.611, 1.526, 7.069], [4.608, 4.608, 7.086], [1.538, 1.524, 7.076], [1.552, 4.609, 7.094], [4.608, -0.001, 8.171], [4.604, 3.052, 8.169], [1.548, 3.053, 8.181], [1.548, -0.002, 8.186], [6.147, 3.056, 9.23], [6.147, 0.01, 9.242], [3.083, 3.01, 9.288], [3.088, 0.004, 9.291], [0.024, 1.534, 10.319], [3.053, 4.586, 10.304], [6.106, 4.62, 10.323], [3.124, 1.483, 10.499], [1.505, 4.568, 11.326], [4.561, 4.496, 11.347], [1.482, 1.543, 11.515], [4.779, 1.617, 11.569], [1.538, 3.141, 12.142], [1.515, 6.024, 12.176], [4.616, 3.128, 12.209], [4.373, 5.631, 12.532], [6.161, 0.846, 13.53], [3.429, 5.706, 13.986], [2.211, 4.746, 14.61], [1.267, 1.836, 14.69], [5.056, 1.789, 14.855], [3.164, 1.588, 14.912], [0.27, 4.966, 14.902], [4.504, 4.834, 14.94], [0.229, 6.106, 16.421], [0.234, 3.734, 16.485], [3.198, 0.539, 16.485], [3.195, 2.928, 16.541], [0.137, 1.884, 16.43], [3.286, 4.746, 16.534], [3.228, 1.736, 18.073], [0.193, 4.923, 18.05], [1.326, 1.819, 18.046], [4.445, 4.837, 18.078], [5.132, 1.822, 18.028], [2.087, 4.834, 18.093], [0.143, 3.747, 19.635], [3.237, 0.545, 19.658], [0.17, 6.111, 19.629], [3.27, 2.9, 19.67], [0.161, 1.849, 19.618], [3.256, 4.801, 19.671], [3.241, 1.712, 21.251], [0.159, 4.942, 21.21], [1.362, 1.843, 21.19], [4.405, 4.843, 21.281], [5.162, 1.806, 21.241], [2.055, 4.79, 21.214]]}}], "notes_on_the_results": {"notes": ["at electron barriers under 0.02 eV the Fermi level is inside r²SCAN's own conduction band, whose electrons may hold the barrier up", "in all of its cells the two crystals have mixed, so the interface isn't abrupt: the barrier there is that of the mixed layer found, and not of the contact's own crystal and face, and the interface energy includes the heat of that reaction, as far as this thin cell and short search let it go", "the search could add or remove atoms at the chemical potentials given, as if from a reservoir, and the interface energy includes what that gained; had the two crystals been their only source, with pure elements left over, the same cells would give −1.55 J/m², or less if those elements reacted in turn"]}, "run_times": ["structure search with the learned potential PET-MAD, 4 runs (135 to 195 atoms): 818 to 1,223 s each on 16 vCPUs (AMD EPYC).", "r²SCAN relaxation in our DFT code, 3 runs (135 to 195 atoms): 96 to 604 s each on 16 vCPUs (AMD EPYC).", "r²SCAN single point in our DFT code (195 atoms): 1,380 s on 16 vCPUs (Intel Xeon).", "r²SCAN single point in our DFT code, 2 runs (135 to 138 atoms): 72 to 74 s each on 16 vCPUs (AMD EPYC)."]}